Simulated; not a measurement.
{"formula": "Li4Ge5O12", "space_group": "P-1", "property": "Bader charges", "method": {"name": "r²SCAN, with Bader's analysis of the density", "program": "our DFT code", "known_error": "In our tests on over 100 crystals, our DFT code's and VASP's mean charges of an element differed by 0.01 e in the median, and by about 0.3 e at most, in perchlorates, where our DFT code's match a calculation with all the electrons."}, "notes": ["Sites are numbered by element in the order of the structure's list, and are given only where an element's atoms differ by 0.05 e or more.", "A Bader charge is not an oxidation state: in a salt it's usually smaller, and in an alloy it also counts how the atoms share the space.", "Our own script averages the atoms' charges, and gives any maximum of the density on a bond between two like atoms of a non-metal or metalloid to those atoms.", "The remaining notes are on the crystal's structure and ground state.", "The gap in r²SCAN is typically 20 to 30% too narrow, by our tests."], "structure": {"cell": {"a": 5.116, "b": 9.142, "c": 9.587, "alpha": 73.07, "beta": 78.02, "gamma": 78.98}, "sites": [["Li", "2i", 0.1356, 0.4078, 0.4064], ["Li", "2i", 0.2729, 0.9061, 0.0231], ["Li", "2i", 0.3138, 0.7673, 0.5568], ["Li", "2i", 0.3471, 0.5767, 0.113], ["Ge", "2i", 0.118, 0.5943, 0.8513], ["Ge", "2i", 0.1891, 0.254, 0.9353], ["Ge", "2i", 0.188, 0.0996, 0.6814], ["Ge", "2i", 0.2645, 0.097, 0.2691], ["Ge", "2i", 0.4096, 0.4203, 0.6453], ["O", "2i", 0.0498, 0.2602, 0.3022], ["O", "2i", 0.0523, 0.4309, 0.7757], ["O", "2i", 0.0992, 0.9344, 0.3732], ["O", "2i", 0.1025, 0.1005, 0.8665], ["O", "2i", 0.1491, 0.7326, 0.9507], ["O", "2i", 0.2327, 0.4224, 0.0136], ["O", "2i", 0.2663, 0.5676, 0.4841], ["O", "2i", 0.3182, 0.2636, 0.5684], ["O", "2i", 0.3468, 0.0995, 0.0829], ["O", "2i", 0.4325, 0.9361, 0.6594], ["O", "2i", 0.4449, 0.5797, 0.7302], ["O", "2i", 0.4866, 0.7293, 0.1886]], "relaxed_in": "r²SCAN", "starting_structure": "a measured one from the Crystallography Open Database"}, "values": {"mean_charges_e": {"Li": 0.91, "Ge": 2.5, "O": -1.34}, "charges_of_unlike_sites_e": {"O1": -1.34, "O2": -1.36, "O3": -1.3, "O4": -1.34, "O5": -1.34, "O6": -1.36, "O7": -1.37, "O8": -1.35, "O9": -1.34, "O10": -1.3, "O11": -1.38, "O12": -1.34}, "mean_basin_volumes_Å3": {"Li": 3.0, "Ge": 6.8, "O": 13.5}}, "ground_state": {"method": "r²SCAN", "program": "our DFT code", "energy_above_hull_meV_per_atom": 1, "magnetic_order": "none"}, "run_times": {"this_property": ["Our DFT code, r²SCAN single point with Bader charges (42 atoms, 96 k-points): 43 s on 16 vCPUs (AMD EPYC)."]}}